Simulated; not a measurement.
{"formula": "C12H12CaN2O8", "space_group": "P2_1/c", "property": "point defect", "of": {"defect": "H vacancy", "site_is_one_of": [["H", "4e", 0.1031, 0.5725, 0.8611], ["H", "4e", 0.2718, 0.6913, 0.0805], ["H", "4e", 0.3266, 0.1968, 0.0331], ["H", "4e", 0.3515, 0.5767, 0.4452], ["H", "4e", 0.38, 0.5162, 0.6113], ["H", "4e", 0.4903, 0.1707, 0.7405]]}, "method": {"name": "r²SCAN+rVV10 supercell at one k-point, searched from several starting structures in PBEsol, corrected for its size, and set against HSE06's band edges", "program": "VASP 6.6.1, with our DFT code for the band edges and the permittivity, and pydefect 0.10.1 for the correction"}, "notes": ["The remaining notes are on the crystal's structure and ground state.", "The gap in r²SCAN+rVV10 is typically 20 to 30% too narrow, by our tests."], "caution": "Some of these results are doubtful; see the notes after them.", "values": {"stable_charges": null, "transition_levels": null, "formation_energy_with_fermi_level_at_valence_band_top_eV": null, "formation_energy_with_fermi_level_in_mid_gap_eV": null}, "structure": {"cell": {"a": 7.77, "b": 9.825, "c": 8.766, "beta": 94.91}, "sites": [["Ca", "2a", 0, 0, 0], ["C", "4e", 0.0897, 0.2065, 0.3138], ["C", "4e", 0.1868, 0.5147, 0.9429], ["C", "4e", 0.1997, 0.1265, 0.4317], ["C", "4e", 0.2775, 0.5825, 0.0618], ["C", "4e", 0.3117, 0.194, 0.5384], ["C", "4e", 0.4025, 0.1232, 0.6541], ["O", "4e", 0.018, 0.1435, 0.2015], ["O", "4e", 0.0753, 0.1681, 0.8372], ["O", "4e", 0.2962, 0.5661, 0.5414], ["O", "4e", 0.4643, 0.5794, 0.2809], ["N", "4e", 0.3818, 0.5131, 0.1665], ["H", "4e", 0.1031, 0.5725, 0.8611], ["H", "4e", 0.2718, 0.6913, 0.0805], ["H", "4e", 0.3266, 0.1968, 0.0331], ["H", "4e", 0.3515, 0.5767, 0.4452], ["H", "4e", 0.38, 0.5162, 0.6113], ["H", "4e", 0.4903, 0.1707, 0.7405]], "relaxed_in": "r²SCAN+rVV10", "starting_structure": "a measured one from the Crystallography Open Database"}, "ground_state": {"method": "r²SCAN+rVV10", "program": "our DFT code", "energy_above_hull_meV_per_atom": 266, "magnetic_order": "none"}, "notes_on_the_results": {"notes": ["Charges from +3 to −1 were calculated, in a supercell of 140 atoms whose images lie 11.2 Å apart. There, at one mean-value k-point, away from Γ, VASP relaxed eleven defect structures with PBEsol, and then, with r²SCAN+rVV10, the best at each charge that the defect held. A relaxation stops, often at its first step in the second functional, once it is predicted to gain under 4 meV more in the first or 8 meV in the second, and that gain is counted. One that runs out of steps may have up to 50 meV left. The size correction (after Kumagai and Oba) uses a static permittivity of 3.4 to 5.4 by axis. Of the six sites that H has, only three were calculated.", "The band edges are HSE06's, by our DFT code, 3.9 eV apart. Aligned by the mean electrostatic potential, HSE06's valence-band top lies 0.49 eV below r²SCAN+rVV10's, and its conduction-band bottom 0.37 eV above r²SCAN+rVV10's, whose gap is 3.02 eV with the supercell's settings. Unless it is said below, a deep level stays put while those edges move, so its depth changes by that edge's shift.", "The defect's levels aren't settled, since at a charge of +2 a run didn't finish or didn't settle.", "The study goes on without counting those runs of the defect, so none of the numbers below is settled. That leaves no calculated state at a charge of +2, though one there may be stable. It may lie far lower, so any formation energy below may be far too high, and any charge beyond those that were calculated is a guess. As the Fermi level rises through the gap, the defect's charge goes from 0 to −1. (0/−1) lies 1.54 eV above the valence-band top and 2.35 eV below the conduction-band bottom.", "At a charge of 0, with one unpaired electron and 72% of the atoms' spin on one O, its nearest O (at first 0.99 Å away) moves about 0.15 Å inwards. At a charge of −1, its nearest O (at first 0.99 Å away) moves about 0.2 Å outwards.", "Formation energy, not settled: 2.30 eV with the Fermi level in mid-gap (2.70 eV at the valence-band top and 0.36 eV at the conduction-band bottom), with a chemical potential, counted from the element at 0 K, of −0.41 eV for H, in equilibrium with elemental C, solid CaCO₃ from the Materials Project, solid CaCO₃·6H₂O from the Materials Project, solid (NH₄)₂CO₃·H₂O from OQMD and solid (NH₄)₄(CO₃)(HCO₃)₂·H₂O from the Materials Project. By these energies the crystal can't form from H₂, N₂ and O₂ at 1000 K and 1 bar (−0.71 eV for H, −1.03 eV for N and −1.10 eV for O), so, of the growths that its competing phases allow, the one that needs the least of those gases is taken, whether or not it is the best. Under the conditions that favour it least, it costs 0.08 eV more. These energies put the crystal 266 meV per atom above its competing phases of other formulas, so it is taken as level with them, which narrows the chemical potentials' range or fixes them.", "At a charge of 0 the defect can capture an electron from the conduction-band bottom, which frees 2.35 eV. Its luminescence isn't settled, since its levels aren't, so these numbers are only for information. The atoms then move, by 5.7 amu^½ Å in mass-weighted distance, and give 1.31 eV to phonons, so the emission peaks at 1.03 eV. Of that relaxation, 0.24 eV is the correction for the cell's size, mostly for the ions' polarisation beyond it. The motion and its forces are only those within the cell. By the forces that set off that motion, the phonons' mean energy is 80 meV, and so the Huang–Rhys factor is 16. That makes the band 0.76 eV wide at half its height in the cold, and 0.80 eV at 300 K. The two states' parabolas cross 0.20 eV up, which is the classical barrier to capture without light. Any error in HSE06's gap passes into these energies.", "At a charge of +2 at least one starting structure didn't settle, or rearranged the whole cell, and is left out. It didn't settle on every site, so a lower one may have been missed."], "on_the_method": {"known_error": "This sort of defect wasn't checked systematically, but donors' levels deeper than 0.1 eV were 0.4 eV from measured ones on average, and anion vacancies' 0.6 eV; formation energies were 0.5 eV off for Schottky and Frenkel pairs, nearly all in halides, and a like calculation of neutral oxygen vacancies was 0.8 eV off."}}, "run_times": {"this_property": ["Our DFT code, r²SCAN single point, 2 runs (70 atoms): 8 s (16 k-points) and 21 s (60 k-points) on 16 vCPUs (AMD EPYC).", "Our DFT code, r²SCAN single point with band energies, 4 runs (70 atoms): from 15 s (16 k-points, bands at 26 k-points) to 30 s (16 k-points, bands at 69 k-points) on 16 vCPUs, summing to 82 s.", "Our DFT code, HSE06 single point with band energies (70 atoms, 8 k-points, bands at 3 k-points): 2.9 min on 32 vCPUs (Intel Xeon).", "Our DFT code, r²SCAN DFPT Γ-point phonons, permittivity and Born charges with their ground state (70 atoms, 16 k-points, further k-points of its own for the field's response): 5.0 min on 16 vCPUs (Intel Xeon).", "pydefect, finite-size charge corrections, 9 runs: 2 to 3 s each on 4 vCPUs, summing to 20 s.", "Its runs, timed or not, include those on the perfect crystal, and any on an element, but not those behind its hull of competing phases."]}}